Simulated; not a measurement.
{"material": "amorphous Nb₀.₅Si₀.₅O₁.₉₃N₀.₂₁ on GaN", "family": "amorphous insulators on GaN and silicon carbide", "design": {"channel": "GaN", "host": "Si", "guest": "Nb", "share": 0.5, "nitrogen": 0.1}, "what": "one periodic stack of amorphous Nb₀.₅Si₀.₅O₁.₉₃N₀.₂₁ and GaN(0001), with two interfaces", "formula": "Ga120Nb18H18N128O78Si18", "method": "Quenched from the melt with the learned potential PET-MAD, and partly relaxed in r²SCAN with the channel's inner planes held. The barriers use this stack's line-up, HSE06 edges for the channel, and dielectric-dependent PBE0 edges for the vibrating glass. The channel is two mirrored halves, whose backs are capped with hydrogen and face each other across a gap.", "check_against_measurements": {"summary": "Barriers for holes were compared with 18 photoemission values from three groups, mostly of simple oxides on GaN. A change of insulator within one group's values was 0.63 eV off, against 1.03 eV for predicting no change, but among the metal oxides alone it was hardly better than predicting no change. Barriers for electrons failed the same check (1.6 eV off, no better than no change), and oxynitrides, the interface's own dipole and the other properties are unchecked.", "properties": {"barrier for holes": {"bar": "missed, with an error in a change of 0.63 eV, where 0.5 was allowed and predicting no change gives 1.03", "least_change_taken_as_resolved": "0.65 eV"}}, "failed": {"barrier for electrons": "an error in a change of 1.63 eV, against a bar of 0.50 and 1.60 for predicting no change"}}, "known_limit": "Against 12 measured cases on GaN and SiC, ten of this method's conduction edges were within about 0.8 eV, as often high as low. MgO's was about 3 eV too low, and that of an oxide of Al and Ti 1.5 eV too high. So a change in the barrier for electrons between insulators was no better than predicting none.", "caveats": ["By our own rule, a cell is partly crystallised if its cations' strongest Bragg peak is over half a perfect crystal's. Glassy ones have 0.15 to 0.4 of it, and some lie between.", "The hybrid's gaps of these glasses can miss those of real films by about 2 eV either way. Silica's is 9.9 eV against a measured 8.9 (Afanas'ev and Stesmans, 2000), and MgO's barriers on GaN are 2.3 eV for holes and 0.1 for electrons, against a measured 1.2 and 2.8 (Supardan and colleagues, 2019)."], "against_photoemission": "This very pair wasn't compared. In the check's SiO₂ on GaN, the barrier for holes is within 0.1 eV of the median of 2 series of measurements (whose values span 1.2 eV). Nitrogen moves the valence edge, and this design may miss by another amount.", "quench_ps": 13.8, "partly_crystallised": false, "strongest_bragg_peak_of_the_cations": 0.247, "barriers_ev": {"electrons": 2.119, "holes": 0.254}, "r2scan_gap_at_one_k_point_ev": 1.361, "largest_force_left_ev_angstrom": 0.113, "structure_from_learned_potential": {"lattice_angstrom": [[9.567, 5.524, 0.0], [-9.567, 5.524, 0.0], [0.0, 0.0, 48.064]], "sites_fractional": [["Ga", 0.0033, 0.4973, 0.5833], ["Ga", 0.1679, 0.8374, 0.5847], ["Ga", 0.9889, 0.9864, 0.5835], ["Ga", 0.1618, 0.3252, 0.5814], ["Ga", 0.3292, 0.6645, 0.5817], ["Ga", 0.332, 0.1687, 0.5832], ["Ga", 0.4968, 0.4962, 0.5897], ["Ga", 0.6643, 0.8323, 0.5842], ["Ga", 0.4986, 0.9988, 0.583], ["Ga", 0.6643, 0.3322, 0.5818], ["Ga", 0.8357, 0.6711, 0.5787], ["Ga", 0.8312, 0.1652, 0.583], ["N", 0.1642, 0.669, 0.5705], ["N", 0.3344, 0.0029, 0.5707], ["N", 0.1575, 0.1557, 0.5702], ["N", 0.3322, 0.4954, 0.572], ["N", 0.4989, 0.8314, 0.5694], ["N", 0.5, 0.338, 0.5706], ["N", 0.6631, 0.6632, 0.5724], ["N", 0.8286, 0.9966, 0.5705], ["N", 0.665, 0.1653, 0.5701], ["N", 0.8356, 0.5013, 0.5712], ["N", 0.0023, 0.8304, 0.5681], ["N", 0.9987, 0.3301, 0.5686], ["Ga", 0.1661, 0.6676, 0.5298], ["Ga", 0.3335, 0.0004, 0.5299], ["Ga", 0.1652, 0.1645, 0.5296], ["Ga", 0.3342, 0.4993, 0.5304], ["Ga", 0.5003, 0.8336, 0.5294], ["Ga", 0.4997, 0.3349, 0.5301], ["Ga", 0.6642, 0.6656, 0.5302], ["Ga", 0.8329, 0.9996, 0.5298], ["Ga", 0.6664, 0.1659, 0.5295], ["Ga", 0.8342, 0.4996, 0.5294], ["Ga", 0.0017, 0.834, 0.5284], ["Ga", 0.9998, 0.3327, 0.5289], ["N", 0.0, 0.5, 0.5164], ["N", 0.1667, 0.8333, 0.5164], ["N", 0.0, 0.0, 0.5164], ["N", 0.1667, 0.3333, 0.5164], ["N", 0.3333, 0.6667, 0.5164], ["N", 0.3333, 0.1667, 0.5164], ["N", 0.5, 0.5, 0.5164], ["N", 0.6667, 0.8333, 0.5164], ["N", 0.5, 0.0, 0.5164], ["N", 0.6667, 0.3333, 0.5164], ["N", 0.8333, 0.6667, 0.5164], ["N", 0.8333, 0.1667, 0.5164], ["Ga", 0.0, 0.5, 0.4757], ["Ga", 0.1667, 0.8333, 0.4757], ["Ga", 0.0, 0.0, 0.4757], ["Ga", 0.1667, 0.3333, 0.4757], ["Ga", 0.3333, 0.6667, 0.4757], ["Ga", 0.3333, 0.1667, 0.4757], ["Ga", 0.5, 0.5, 0.4757], ["Ga", 0.6667, 0.8333, 0.4757], ["Ga", 0.5, 0.0, 0.4757], ["Ga", 0.6667, 0.3333, 0.4757], ["Ga", 0.8333, 0.6667, 0.4757], ["Ga", 0.8333, 0.1667, 0.4757], ["N", 0.1667, 0.6667, 0.4624], ["N", 0.3333, 1.0, 0.4624], ["N", 0.1667, 0.1667, 0.4624], ["N", 0.3333, 0.5, 0.4624], ["N", 0.5, 0.8333, 0.4624], ["N", 0.5, 0.3333, 0.4624], ["N", 0.6667, 0.6667, 0.4624], ["N", 0.8333, 1.0, 0.4624], ["N", 0.6667, 0.1667, 0.4624], ["N", 0.8333, 0.5, 0.4624], ["N", 0.0, 0.8333, 0.4624], ["N", 1.0, 0.3333, 0.4624], ["Ga", 0.1667, 0.6667, 0.4216], ["Ga", 0.3333, 1.0, 0.4216], ["Ga", 0.1667, 0.1667, 0.4216], ["Ga", 0.3333, 0.5, 0.4216], ["Ga", 0.5, 0.8333, 0.4216], ["Ga", 0.5, 0.3333, 0.4216], ["Ga", 0.6667, 0.6667, 0.4216], ["Ga", 0.8333, 1.0, 0.4216], ["Ga", 0.6667, 0.1667, 0.4216], ["Ga", 0.8333, 0.5, 0.4216], ["Ga", 0.0, 0.8333, 0.4216], ["Ga", 1.0, 0.3333, 0.4216], ["N", 0.0, 0.5, 0.4083], ["N", 0.1667, 0.8333, 0.4083], ["N", 0.0, 0.0, 0.4083], ["N", 0.1667, 0.3333, 0.4083], ["N", 0.3333, 0.6667, 0.4083], ["N", 0.3333, 0.1667, 0.4083], ["N", 0.5, 0.5, 0.4083], ["N", 0.6667, 0.8333, 0.4083], ["N", 0.5, 0.0, 0.4083], ["N", 0.6667, 0.3333, 0.4083], ["N", 0.8333, 0.6667, 0.4083], ["N", 0.8333, 0.1667, 0.4083], ["Ga", 0.0, 0.5, 0.3676], ["Ga", 0.1667, 0.8333, 0.3676], ["Ga", 0.0, 0.0, 0.3676], ["Ga", 0.1667, 0.3333, 0.3676], ["Ga", 0.3333, 0.6667, 0.3676], ["Ga", 0.3333, 0.1667, 0.3676], ["Ga", 0.5, 0.5, 0.3676], ["Ga", 0.6667, 0.8333, 0.3676], ["Ga", 0.5, 0.0, 0.3676], ["Ga", 0.6667, 0.3333, 0.3676], ["Ga", 0.8333, 0.6667, 0.3676], ["Ga", 0.8333, 0.1667, 0.3676], ["N", 0.1667, 0.6667, 0.3543], ["N", 0.3333, 1.0, 0.3543], ["N", 0.1667, 0.1667, 0.3543], ["N", 0.3333, 0.5, 0.3543], ["N", 0.5, 0.8333, 0.3543], ["N", 0.5, 0.3333, 0.3543], ["N", 0.6667, 0.6667, 0.3543], ["N", 0.8333, 1.0, 0.3543], ["N", 0.6667, 0.1667, 0.3543], ["N", 0.8333, 0.5, 0.3543], ["N", 0.0, 0.8333, 0.3543], ["N", 1.0, 0.3333, 0.3543], ["H", 0.3333, 1.0, 0.3331], ["H", 0.1667, 0.1667, 0.3331], ["H", 0.3333, 0.5, 0.3331], ["H", 0.5, 0.8333, 0.3331], ["H", 0.6667, 0.6667, 0.3331], ["H", 0.6667, 0.1667, 0.3331], ["H", 0.8333, 0.5, 0.3331], ["H", 0.0, 0.8333, 0.3331], ["H", 1.0, 0.3333, 0.3331], ["Ga", 0.0051, 0.5084, 0.0024], ["Ga", 0.1713, 0.845, 0.9999], ["Ga", 0.9998, 0.0034, 0.0022], ["Ga", 0.1672, 0.3307, 0.0001], ["Ga", 0.3318, 0.6668, 0.9989], ["Ga", 0.3388, 0.1708, 0.0062], ["Ga", 0.5001, 0.5017, 0.9993], ["Ga", 0.6673, 0.8364, 0.0001], ["Ga", 0.4993, 0.0049, 0.9956], ["Ga", 0.6693, 0.3391, 0.0021], ["Ga", 0.8333, 0.6714, 0.0009], ["Ga", 0.834, 0.1722, 0.0007], ["N", 0.1705, 0.6762, 0.013], ["N", 0.3392, 0.0021, 0.0147], ["N", 0.167, 0.1658, 0.015], ["N", 0.3327, 0.4998, 0.0125], ["N", 0.4996, 0.8372, 0.011], ["N", 0.507, 0.3426, 0.0156], ["N", 0.6652, 0.6681, 0.0133], ["N", 0.8333, 0.0052, 0.0138], ["N", 0.6643, 0.169, 0.0125], ["N", 0.8354, 0.5054, 0.0137], ["N", 0.0002, 0.8362, 0.0135], ["N", 0.0034, 0.3395, 0.0131], ["Ga", 0.1682, 0.6688, 0.054], ["Ga", 0.3348, 0.9989, 0.0546], ["Ga", 0.1661, 0.1666, 0.0552], ["Ga", 0.3336, 0.5001, 0.0535], ["Ga", 0.4998, 0.8344, 0.0528], ["Ga", 0.502, 0.3359, 0.0554], ["Ga", 0.666, 0.6664, 0.054], ["Ga", 0.8328, 0.0004, 0.0544], ["Ga", 0.665, 0.1657, 0.0536], ["Ga", 0.8333, 0.5008, 0.0546], ["Ga", 0.0005, 0.8336, 0.0543], ["Ga", 0.0006, 0.3338, 0.0541], ["N", 0.0, 0.5, 0.0674], ["N", 0.1667, 0.8333, 0.0674], ["N", 0.0, 0.0, 0.0674], ["N", 0.1667, 0.3333, 0.0674], ["N", 0.3333, 0.6667, 0.0674], ["N", 0.3333, 0.1667, 0.0674], ["N", 0.5, 0.5, 0.0674], ["N", 0.6667, 0.8333, 0.0674], ["N", 0.5, 0.0, 0.0674], ["N", 0.6667, 0.3333, 0.0674], ["N", 0.8333, 0.6667, 0.0674], ["N", 0.8333, 0.1667, 0.0674], ["Ga", 0.0, 0.5, 0.1081], ["Ga", 0.1667, 0.8333, 0.1081], ["Ga", 0.0, 0.0, 0.1081], ["Ga", 0.1667, 0.3333, 0.1081], ["Ga", 0.3333, 0.6667, 0.1081], ["Ga", 0.3333, 0.1667, 0.1081], ["Ga", 0.5, 0.5, 0.1081], ["Ga", 0.6667, 0.8333, 0.1081], ["Ga", 0.5, 0.0, 0.1081], ["Ga", 0.6667, 0.3333, 0.1081], ["Ga", 0.8333, 0.6667, 0.1081], ["Ga", 0.8333, 0.1667, 0.1081], ["N", 0.1667, 0.6667, 0.1214], ["N", 0.3333, 1.0, 0.1214], ["N", 0.1667, 0.1667, 0.1214], ["N", 0.3333, 0.5, 0.1214], ["N", 0.5, 0.8333, 0.1214], ["N", 0.5, 0.3333, 0.1214], ["N", 0.6667, 0.6667, 0.1214], ["N", 0.8333, 1.0, 0.1214], ["N", 0.6667, 0.1667, 0.1214], ["N", 0.8333, 0.5, 0.1214], ["N", 0.0, 0.8333, 0.1214], ["N", 1.0, 0.3333, 0.1214], ["Ga", 0.1667, 0.6667, 0.1621], ["Ga", 0.3333, 1.0, 0.1621], ["Ga", 0.1667, 0.1667, 0.1621], ["Ga", 0.3333, 0.5, 0.1621], ["Ga", 0.5, 0.8333, 0.1621], ["Ga", 0.5, 0.3333, 0.1621], ["Ga", 0.6667, 0.6667, 0.1621], ["Ga", 0.8333, 1.0, 0.1621], ["Ga", 0.6667, 0.1667, 0.1621], ["Ga", 0.8333, 0.5, 0.1621], ["Ga", 0.0, 0.8333, 0.1621], ["Ga", 1.0, 0.3333, 0.1621], ["N", 0.0, 0.5, 0.1754], ["N", 0.1667, 0.8333, 0.1754], ["N", 0.0, 0.0, 0.1754], ["N", 0.1667, 0.3333, 0.1754], ["N", 0.3333, 0.6667, 0.1754], ["N", 0.3333, 0.1667, 0.1754], ["N", 0.5, 0.5, 0.1754], ["N", 0.6667, 0.8333, 0.1754], ["N", 0.5, 0.0, 0.1754], ["N", 0.6667, 0.3333, 0.1754], ["N", 0.8333, 0.6667, 0.1754], ["N", 0.8333, 0.1667, 0.1754], ["Ga", 0.0, 0.5, 0.2161], ["Ga", 0.1667, 0.8333, 0.2161], ["Ga", 0.0, 0.0, 0.2161], ["Ga", 0.1667, 0.3333, 0.2161], ["Ga", 0.3333, 0.6667, 0.2161], ["Ga", 0.3333, 0.1667, 0.2161], ["Ga", 0.5, 0.5, 0.2161], ["Ga", 0.6667, 0.8333, 0.2161], ["Ga", 0.5, 0.0, 0.2161], ["Ga", 0.6667, 0.3333, 0.2161], ["Ga", 0.8333, 0.6667, 0.2161], ["Ga", 0.8333, 0.1667, 0.2161], ["N", 0.1667, 0.6667, 0.2295], ["N", 0.3333, 1.0, 0.2295], ["N", 0.1667, 0.1667, 0.2295], ["N", 0.3333, 0.5, 0.2295], ["N", 0.5, 0.8333, 0.2295], ["N", 0.5, 0.3333, 0.2295], ["N", 0.6667, 0.6667, 0.2295], ["N", 0.8333, 1.0, 0.2295], ["N", 0.6667, 0.1667, 0.2295], ["N", 0.8333, 0.5, 0.2295], ["N", 0.0, 0.8333, 0.2295], ["N", 1.0, 0.3333, 0.2295], ["H", 0.3333, 1.0, 0.2507], ["H", 0.1667, 0.1667, 0.2507], ["H", 0.3333, 0.5, 0.2507], ["H", 0.5, 0.8333, 0.2507], ["H", 0.6667, 0.6667, 0.2507], ["H", 0.6667, 0.1667, 0.2507], ["H", 0.8333, 0.5, 0.2507], ["H", 0.0, 0.8333, 0.2507], ["H", 1.0, 0.3333, 0.2507], ["O", 0.6367, 0.8298, 0.6227], ["O", 0.6707, 0.9976, 0.7142], ["O", 0.5313, 0.0684, 0.879], ["O", 0.0083, 0.6635, 0.7809], ["O", 0.9923, 0.5507, 0.9643], ["O", 0.868, 0.3614, 0.9227], ["Nb", 0.4829, 0.8217, 0.6386], ["O", 0.2853, 0.8863, 0.8286], ["N", 0.781, 0.7002, 0.7892], ["O", 0.1915, 0.9165, 0.9639], ["Nb", 0.5122, 0.9776, 0.9193], ["O", 0.6184, 0.0454, 0.8252], ["Si", 0.0524, 0.6659, 0.8857], ["O", 0.8337, 0.4356, 0.6715], ["O", 0.1055, 0.8139, 0.8707], ["Nb", 0.4739, 0.5116, 0.6682], ["Nb", 0.328, 0.5812, 0.8224], ["O", 0.5036, 0.5234, 0.6282], ["Nb", 0.3034, 0.6269, 0.9229], ["Si", 0.1597, 0.9084, 0.8421], ["Si", 0.0674, 0.145, 0.9426], ["O", 0.1268, 0.2867, 0.6213], ["O", 0.4453, 0.7669, 0.7967], ["O", 0.2464, 0.3011, 0.7454], ["O", 0.834, 0.2749, 0.8583], ["O", 0.1626, 0.8762, 0.6216], ["O", 0.0252, 0.4656, 0.6197], ["O", 0.0012, 0.3257, 0.6653], ["O", 0.8555, 0.9226, 0.7177], ["Si", 0.5742, 0.0301, 0.6946], ["O", 0.1608, 0.6547, 0.9065], ["O", 0.4971, 0.4708, 0.9611], ["O", 0.3353, 0.2281, 0.6186], ["O", 0.97, 0.1744, 0.9217], ["O", 0.4936, 0.3374, 0.8158], ["O", 0.9728, 0.9723, 0.8626], ["Si", 0.8296, 0.8325, 0.9498], ["Nb", 0.6173, 0.6982, 0.783], ["Nb", 0.3112, 0.2496, 0.8288], ["O", 0.9326, 0.6836, 0.714], ["O", 0.295, 0.4751, 0.9125], ["O", 0.912, 0.3382, 0.7134], ["Nb", 0.6589, 0.3102, 0.6571], ["N", 0.486, 0.0134, 0.9558], ["Si", 0.9598, 0.7788, 0.7889], ["O", 0.7153, 0.0979, 0.9125], ["O", 0.246, 0.3797, 0.8291], ["O", 0.4874, 0.5497, 0.76], ["Si", 0.8696, 0.2851, 0.745], ["Si", 0.9644, 0.4231, 0.6848], ["O", 0.3983, 0.6424, 0.6693], ["Nb", 0.8417, 0.7701, 0.695], ["O", 0.9303, 0.8893, 0.6174], ["Si", 0.0541, 0.9066, 0.6388], ["O", 0.5018, 0.3357, 0.7455], ["N", 0.9967, 0.8039, 0.6679], ["Nb", 0.8594, 0.5102, 0.9391], ["O", 0.6506, 0.1434, 0.6702], ["Nb", 0.6834, 0.091, 0.8614], ["O", 0.0348, 0.8452, 0.8192], ["N", 0.5274, 0.6109, 0.8189], ["Nb", 0.8161, 0.8555, 0.8774], ["Si", 0.8636, 0.4264, 0.8458], ["O", 0.8799, 0.1409, 0.7484], ["Nb", 0.3015, 0.0527, 0.9378], ["Si", 0.847, 0.206, 0.931], ["Si", 0.0185, 0.5256, 0.7895], ["O", 0.7016, 0.9343, 0.8692], ["Si", 0.2231, 0.2273, 0.6397], ["N", 0.6734, 0.6573, 0.6802], ["O", 0.84, 0.8434, 0.917], ["O", 0.4893, 0.0842, 0.7127], ["O", 0.2965, 0.6329, 0.9617], ["O", 0.8445, 0.6976, 0.961], ["O", 0.3297, 0.671, 0.7293], ["O", 0.695, 0.8294, 0.9627], ["O", 0.5434, 0.3623, 0.6712], ["O", 0.1688, 0.105, 0.926], ["O", 0.6649, 0.3335, 0.6198], ["Nb", 0.2966, 0.7039, 0.6964], ["O", 0.292, 0.0753, 0.7442], ["O", 0.2417, 0.0757, 0.8493], ["O", 0.8538, 0.1869, 0.6207], ["O", 0.2244, 0.8363, 0.7007], ["O", 0.33, 0.6553, 0.8542], ["O", 0.0158, 0.9118, 0.7672], ["O", 0.688, 0.8772, 0.7618], ["O", 0.4812, 0.7961, 0.9156], ["O", 0.7382, 0.6813, 0.861], ["O", 0.4334, 0.4731, 0.7079], ["O", 0.4671, 0.8868, 0.678], ["O", 0.6749, 0.3852, 0.9603], ["O", 0.7075, 0.2451, 0.7499], ["Nb", 0.4432, 0.9286, 0.8066], ["O", 0.3884, 0.2004, 0.9694], ["Si", 0.5059, 0.3372, 0.951], ["N", 0.4595, 0.0437, 0.7782], ["O", 0.9749, 0.4116, 0.7646], ["O", 0.3324, 0.6899, 0.6196], ["O", 0.9197, 0.6282, 0.9081], ["O", 0.7257, 0.4363, 0.8498], ["Si", 0.0631, 0.7305, 0.6914], ["Nb", 0.5964, 0.506, 0.8418], ["Nb", 0.1639, 0.1067, 0.7605], ["O", 0.9952, 0.5434, 0.8632], ["O", 0.4676, 0.2472, 0.923], ["O", 0.4532, 0.4101, 0.864], ["O", 0.1388, 0.2691, 0.9643], ["N", 0.2221, 0.1536, 0.7959], ["N", 0.0922, 0.5909, 0.6861], ["Nb", 0.5069, 0.1684, 0.7477], ["O", 0.1723, 0.5677, 0.8006], ["O", 0.1207, 0.069, 0.6499], ["O", 0.3275, 0.9525, 0.9102], ["O", 0.4938, 0.9775, 0.6215], ["Si", 0.7724, 0.9812, 0.7366], ["Si", 0.4104, 0.4148, 0.7391], ["Si", 0.9962, 0.3178, 0.6318], ["O", 0.9673, 0.9908, 0.9615], ["O", 0.8232, 0.189, 0.9635], ["O", 0.2906, 0.3386, 0.6639], ["O", 0.9044, 0.4386, 0.8137]]}, "structure_after_r2scan": {"lattice_angstrom": [[9.567, 5.524, 0.0], [-9.567, 5.524, 0.0], [0.0, 0.0, 48.064]], "sites_fractional": [["Ga", 0.0042, 0.4963, 0.5837], ["Ga", 0.1684, 0.8369, 0.5849], ["Ga", 0.99, 0.9853, 0.584], ["Ga", 0.1631, 0.3246, 0.5818], ["Ga", 0.3303, 0.6635, 0.5821], ["Ga", 0.3327, 0.1676, 0.5832], ["Ga", 0.4982, 0.4951, 0.5901], ["Ga", 0.6651, 0.8313, 0.5845], ["Ga", 0.4992, 0.9973, 0.5836], ["Ga", 0.6651, 0.331, 0.5823], ["Ga", 0.8368, 0.671, 0.5796], ["Ga", 0.8327, 0.1647, 0.5832], ["N", 0.1652, 0.6683, 0.5707], ["N", 0.3354, 0.0019, 0.5707], ["N", 0.1583, 0.1552, 0.5703], ["N", 0.3332, 0.4945, 0.572], ["N", 0.4996, 0.8305, 0.5695], ["N", 0.501, 0.3368, 0.5706], ["N", 0.6642, 0.6627, 0.5723], ["N", 0.83, 0.9959, 0.5707], ["N", 0.666, 0.164, 0.5702], ["N", 0.8366, 0.5009, 0.5714], ["N", 0.0031, 0.8299, 0.5681], ["N", 0.0002, 0.3296, 0.5686], ["Ga", 0.1663, 0.6675, 0.5301], ["Ga", 0.3337, 0.0004, 0.5301], ["Ga", 0.1651, 0.1644, 0.5298], ["Ga", 0.3343, 0.4992, 0.5306], ["Ga", 0.5004, 0.8336, 0.5296], ["Ga", 0.4999, 0.3349, 0.5303], ["Ga", 0.6645, 0.6656, 0.5305], ["Ga", 0.833, 0.9995, 0.5301], ["Ga", 0.6664, 0.1657, 0.5298], ["Ga", 0.8344, 0.4998, 0.5298], ["Ga", 0.0016, 0.8338, 0.5286], ["Ga", 0.0, 0.3327, 0.5291], ["N", 0.0, 0.5, 0.5164], ["N", 0.1667, 0.8333, 0.5164], ["N", 0.0, 0.0, 0.5164], ["N", 0.1667, 0.3333, 0.5164], ["N", 0.3333, 0.6667, 0.5164], ["N", 0.3333, 0.1667, 0.5164], ["N", 0.5, 0.5, 0.5164], ["N", 0.6667, 0.8333, 0.5164], ["N", 0.5, 0.0, 0.5164], ["N", 0.6667, 0.3333, 0.5164], ["N", 0.8333, 0.6667, 0.5164], ["N", 0.8333, 0.1667, 0.5164], ["Ga", 0.0, 0.5, 0.4757], ["Ga", 0.1667, 0.8333, 0.4757], ["Ga", 0.0, 0.0, 0.4757], ["Ga", 0.1667, 0.3333, 0.4757], ["Ga", 0.3333, 0.6667, 0.4757], ["Ga", 0.3333, 0.1667, 0.4757], ["Ga", 0.5, 0.5, 0.4757], ["Ga", 0.6667, 0.8333, 0.4757], ["Ga", 0.5, 0.0, 0.4757], ["Ga", 0.6667, 0.3333, 0.4757], ["Ga", 0.8333, 0.6667, 0.4757], ["Ga", 0.8333, 0.1667, 0.4757], ["N", 0.1667, 0.6667, 0.4624], ["N", 0.3333, 1.0, 0.4624], ["N", 0.1667, 0.1667, 0.4624], ["N", 0.3333, 0.5, 0.4624], ["N", 0.5, 0.8333, 0.4624], ["N", 0.5, 0.3333, 0.4624], ["N", 0.6667, 0.6667, 0.4624], ["N", 0.8333, 1.0, 0.4624], ["N", 0.6667, 0.1667, 0.4624], ["N", 0.8333, 0.5, 0.4624], ["N", 0.0, 0.8333, 0.4624], ["N", 1.0, 0.3333, 0.4624], ["Ga", 0.1667, 0.6667, 0.4216], ["Ga", 0.3333, 1.0, 0.4216], ["Ga", 0.1667, 0.1667, 0.4216], ["Ga", 0.3333, 0.5, 0.4216], ["Ga", 0.5, 0.8333, 0.4216], ["Ga", 0.5, 0.3333, 0.4216], ["Ga", 0.6667, 0.6667, 0.4216], ["Ga", 0.8333, 1.0, 0.4216], ["Ga", 0.6667, 0.1667, 0.4216], ["Ga", 0.8333, 0.5, 0.4216], ["Ga", 0.0, 0.8333, 0.4216], ["Ga", 1.0, 0.3333, 0.4216], ["N", 0.0, 0.5, 0.4083], ["N", 0.1667, 0.8333, 0.4083], ["N", 0.0, 0.0, 0.4083], ["N", 0.1667, 0.3333, 0.4083], ["N", 0.3333, 0.6667, 0.4083], ["N", 0.3333, 0.1667, 0.4083], ["N", 0.5, 0.5, 0.4083], ["N", 0.6667, 0.8333, 0.4083], ["N", 0.5, 0.0, 0.4083], ["N", 0.6667, 0.3333, 0.4083], ["N", 0.8333, 0.6667, 0.4083], ["N", 0.8333, 0.1667, 0.4083], ["Ga", 0.0, 0.5, 0.3676], ["Ga", 0.1667, 0.8333, 0.3676], ["Ga", 0.0, 0.0, 0.3676], ["Ga", 0.1667, 0.3333, 0.3676], ["Ga", 0.3333, 0.6667, 0.3676], ["Ga", 0.3333, 0.1667, 0.3676], ["Ga", 0.5, 0.5, 0.3676], ["Ga", 0.6667, 0.8333, 0.3676], ["Ga", 0.5, 0.0, 0.3676], ["Ga", 0.6667, 0.3333, 0.3676], ["Ga", 0.8333, 0.6667, 0.3676], ["Ga", 0.8333, 0.1667, 0.3676], ["N", 0.1667, 0.6667, 0.3543], ["N", 0.3333, 1.0, 0.3543], ["N", 0.1667, 0.1667, 0.3543], ["N", 0.3333, 0.5, 0.3543], ["N", 0.5, 0.8333, 0.3543], ["N", 0.5, 0.3333, 0.3543], ["N", 0.6667, 0.6667, 0.3543], ["N", 0.8333, 1.0, 0.3543], ["N", 0.6667, 0.1667, 0.3543], ["N", 0.8333, 0.5, 0.3543], ["N", 0.0, 0.8333, 0.3543], ["N", 1.0, 0.3333, 0.3543], ["H", 0.3333, 1.0, 0.3331], ["H", 0.1667, 0.1667, 0.3331], ["H", 0.3333, 0.5, 0.3331], ["H", 0.5, 0.8333, 0.3331], ["H", 0.6667, 0.6667, 0.3331], ["H", 0.6667, 0.1667, 0.3331], ["H", 0.8333, 0.5, 0.3331], ["H", 0.0, 0.8333, 0.3331], ["H", 1.0, 0.3333, 0.3331], ["Ga", 0.0046, 0.508, 0.0017], ["Ga", 0.1707, 0.8454, 0.9994], ["Ga", 0.9995, 0.0035, 0.0017], ["Ga", 0.1668, 0.3306, 0.9997], ["Ga", 0.3308, 0.6662, 0.9984], ["Ga", 0.3375, 0.1698, 0.0058], ["Ga", 0.4996, 0.5012, 0.999], ["Ga", 0.6667, 0.8358, 0.0002], ["Ga", 0.4984, 0.0046, 0.9953], ["Ga", 0.6684, 0.3386, 0.0016], ["Ga", 0.8328, 0.671, 0.0005], ["Ga", 0.8333, 0.1715, 0.0005], ["N", 0.1696, 0.6762, 0.0128], ["N", 0.3387, 0.0019, 0.0146], ["N", 0.1663, 0.1654, 0.0149], ["N", 0.3323, 0.4994, 0.0124], ["N", 0.4987, 0.8363, 0.0111], ["N", 0.5062, 0.3417, 0.0154], ["N", 0.6649, 0.6671, 0.0134], ["N", 0.8334, 0.0051, 0.0138], ["N", 0.6642, 0.1692, 0.0125], ["N", 0.8348, 0.5051, 0.0135], ["N", 0.9996, 0.8364, 0.0134], ["N", 0.0031, 0.3393, 0.0129], ["Ga", 0.168, 0.6689, 0.0536], ["Ga", 0.3347, 0.9988, 0.0544], ["Ga", 0.1659, 0.1664, 0.055], ["Ga", 0.3335, 0.5, 0.0533], ["Ga", 0.4995, 0.8343, 0.0526], ["Ga", 0.5019, 0.3358, 0.0551], ["Ga", 0.6659, 0.6662, 0.0538], ["Ga", 0.8329, 0.0005, 0.0542], ["Ga", 0.6649, 0.1658, 0.0534], ["Ga", 0.8332, 0.5007, 0.0543], ["Ga", 0.0004, 0.8336, 0.054], ["Ga", 0.0006, 0.334, 0.0538], ["N", 0.0, 0.5, 0.0674], ["N", 0.1667, 0.8333, 0.0674], ["N", 0.0, 0.0, 0.0674], ["N", 0.1667, 0.3333, 0.0674], ["N", 0.3333, 0.6667, 0.0674], ["N", 0.3333, 0.1667, 0.0674], ["N", 0.5, 0.5, 0.0674], ["N", 0.6667, 0.8333, 0.0674], ["N", 0.5, 0.0, 0.0674], ["N", 0.6667, 0.3333, 0.0674], ["N", 0.8333, 0.6667, 0.0674], ["N", 0.8333, 0.1667, 0.0674], ["Ga", 0.0, 0.5, 0.1081], ["Ga", 0.1667, 0.8333, 0.1081], ["Ga", 0.0, 0.0, 0.1081], ["Ga", 0.1667, 0.3333, 0.1081], ["Ga", 0.3333, 0.6667, 0.1081], ["Ga", 0.3333, 0.1667, 0.1081], ["Ga", 0.5, 0.5, 0.1081], ["Ga", 0.6667, 0.8333, 0.1081], ["Ga", 0.5, 0.0, 0.1081], ["Ga", 0.6667, 0.3333, 0.1081], ["Ga", 0.8333, 0.6667, 0.1081], ["Ga", 0.8333, 0.1667, 0.1081], ["N", 0.1667, 0.6667, 0.1214], ["N", 0.3333, 1.0, 0.1214], ["N", 0.1667, 0.1667, 0.1214], ["N", 0.3333, 0.5, 0.1214], ["N", 0.5, 0.8333, 0.1214], ["N", 0.5, 0.3333, 0.1214], ["N", 0.6667, 0.6667, 0.1214], ["N", 0.8333, 1.0, 0.1214], ["N", 0.6667, 0.1667, 0.1214], ["N", 0.8333, 0.5, 0.1214], ["N", 0.0, 0.8333, 0.1214], ["N", 1.0, 0.3333, 0.1214], ["Ga", 0.1667, 0.6667, 0.1621], ["Ga", 0.3333, 1.0, 0.1621], ["Ga", 0.1667, 0.1667, 0.1621], ["Ga", 0.3333, 0.5, 0.1621], ["Ga", 0.5, 0.8333, 0.1621], ["Ga", 0.5, 0.3333, 0.1621], ["Ga", 0.6667, 0.6667, 0.1621], ["Ga", 0.8333, 1.0, 0.1621], ["Ga", 0.6667, 0.1667, 0.1621], ["Ga", 0.8333, 0.5, 0.1621], ["Ga", 0.0, 0.8333, 0.1621], ["Ga", 1.0, 0.3333, 0.1621], ["N", 0.0, 0.5, 0.1754], ["N", 0.1667, 0.8333, 0.1754], ["N", 0.0, 0.0, 0.1754], ["N", 0.1667, 0.3333, 0.1754], ["N", 0.3333, 0.6667, 0.1754], ["N", 0.3333, 0.1667, 0.1754], ["N", 0.5, 0.5, 0.1754], ["N", 0.6667, 0.8333, 0.1754], ["N", 0.5, 0.0, 0.1754], ["N", 0.6667, 0.3333, 0.1754], ["N", 0.8333, 0.6667, 0.1754], ["N", 0.8333, 0.1667, 0.1754], ["Ga", 0.0, 0.5, 0.2161], ["Ga", 0.1667, 0.8333, 0.2161], ["Ga", 0.0, 0.0, 0.2161], ["Ga", 0.1667, 0.3333, 0.2161], ["Ga", 0.3333, 0.6667, 0.2161], ["Ga", 0.3333, 0.1667, 0.2161], ["Ga", 0.5, 0.5, 0.2161], ["Ga", 0.6667, 0.8333, 0.2161], ["Ga", 0.5, 0.0, 0.2161], ["Ga", 0.6667, 0.3333, 0.2161], ["Ga", 0.8333, 0.6667, 0.2161], ["Ga", 0.8333, 0.1667, 0.2161], ["N", 0.1667, 0.6667, 0.2295], ["N", 0.3333, 1.0, 0.2295], ["N", 0.1667, 0.1667, 0.2295], ["N", 0.3333, 0.5, 0.2295], ["N", 0.5, 0.8333, 0.2295], ["N", 0.5, 0.3333, 0.2295], ["N", 0.6667, 0.6667, 0.2295], ["N", 0.8333, 1.0, 0.2295], ["N", 0.6667, 0.1667, 0.2295], ["N", 0.8333, 0.5, 0.2295], ["N", 0.0, 0.8333, 0.2295], ["N", 1.0, 0.3333, 0.2295], ["H", 0.3333, 1.0, 0.2507], ["H", 0.1667, 0.1667, 0.2507], ["H", 0.3333, 0.5, 0.2507], ["H", 0.5, 0.8333, 0.2507], ["H", 0.6667, 0.6667, 0.2507], ["H", 0.6667, 0.1667, 0.2507], ["H", 0.8333, 0.5, 0.2507], ["H", 0.0, 0.8333, 0.2507], ["H", 1.0, 0.3333, 0.2507], ["O", 0.6388, 0.829, 0.6227], ["O", 0.6668, 0.993, 0.7149], ["O", 0.5296, 0.0687, 0.8811], ["O", 0.0009, 0.6517, 0.7799], ["O", 0.9889, 0.5448, 0.9639], ["O", 0.8613, 0.3554, 0.9224], ["Nb", 0.4842, 0.8175, 0.639], ["O", 0.2777, 0.879, 0.8269], ["N", 0.7751, 0.6925, 0.7881], ["O", 0.1896, 0.9173, 0.9638], ["Nb", 0.511, 0.9706, 0.9194], ["O", 0.6031, 0.04, 0.8256], ["Si", 0.0483, 0.6554, 0.8852], ["O", 0.8367, 0.4324, 0.6718], ["O", 0.1054, 0.8024, 0.8699], ["Nb", 0.483, 0.5099, 0.6688], ["Nb", 0.3205, 0.5691, 0.8233], ["O", 0.5077, 0.5214, 0.6281], ["Nb", 0.3002, 0.6189, 0.9226], ["Si", 0.1506, 0.8956, 0.841], ["Si", 0.0671, 0.1433, 0.9421], ["O", 0.1296, 0.2858, 0.6215], ["O", 0.4443, 0.7542, 0.7978], ["O", 0.2462, 0.293, 0.7445], ["O", 0.8303, 0.2641, 0.8575], ["O", 0.1641, 0.8751, 0.6216], ["O", 0.0278, 0.4637, 0.6198], ["O", 0.0034, 0.3223, 0.6656], ["O", 0.8503, 0.9154, 0.718], ["Si", 0.5757, 0.0282, 0.6944], ["O", 0.1536, 0.6405, 0.9064], ["O", 0.4946, 0.4684, 0.961], ["O", 0.3357, 0.2252, 0.6185], ["O", 0.9723, 0.1769, 0.9216], ["O", 0.4795, 0.3173, 0.8164], ["O", 0.9528, 0.9398, 0.8614], ["Si", 0.8269, 0.8307, 0.9497], ["Nb", 0.6098, 0.6882, 0.7836], ["Nb", 0.2959, 0.2343, 0.8285], ["O", 0.9368, 0.6798, 0.7139], ["O", 0.2939, 0.4661, 0.9141], ["O", 0.9142, 0.3328, 0.7138], ["Nb", 0.6631, 0.3059, 0.6574], ["N", 0.4884, 0.013, 0.9557], ["Si", 0.9542, 0.7679, 0.7879], ["O", 0.7149, 0.0871, 0.9129], ["O", 0.2343, 0.3676, 0.8286], ["O", 0.4817, 0.5416, 0.7601], ["Si", 0.8679, 0.278, 0.7452], ["Si", 0.9667, 0.4192, 0.6855], ["O", 0.4064, 0.6426, 0.6695], ["Nb", 0.8452, 0.7663, 0.6959], ["O", 0.9324, 0.8862, 0.6176], ["Si", 0.0563, 0.9048, 0.6394], ["O", 0.5023, 0.3299, 0.7456], ["N", 0.0008, 0.8022, 0.6683], ["Nb", 0.8566, 0.5065, 0.9386], ["O", 0.6584, 0.1395, 0.67], ["Nb", 0.6743, 0.0841, 0.861], ["O", 0.0242, 0.8289, 0.8187], ["N", 0.5194, 0.5945, 0.8195], ["Nb", 0.7959, 0.8375, 0.8774], ["Si", 0.8555, 0.4151, 0.8455], ["O", 0.8765, 0.133, 0.7487], ["Nb", 0.3, 0.0509, 0.9368], ["Si", 0.8446, 0.2016, 0.9308], ["Si", 0.0139, 0.5175, 0.7896], ["O", 0.6897, 0.9256, 0.8681], ["Si", 0.2262, 0.2264, 0.6402], ["N", 0.6792, 0.6536, 0.6793], ["O", 0.8332, 0.8408, 0.917], ["O", 0.4909, 0.0869, 0.7112], ["O", 0.2918, 0.6281, 0.9616], ["O", 0.8427, 0.6964, 0.961], ["O", 0.3303, 0.6607, 0.7292], ["O", 0.6932, 0.8278, 0.9631], ["O", 0.5451, 0.3555, 0.6711], ["O", 0.1656, 0.1007, 0.9252], ["O", 0.6702, 0.3323, 0.6199], ["Nb", 0.3003, 0.698, 0.6965], ["O", 0.292, 0.0701, 0.7441], ["O", 0.2249, 0.0608, 0.849], ["O", 0.8573, 0.1855, 0.6207], ["O", 0.229, 0.8315, 0.7004], ["O", 0.3232, 0.6426, 0.8553], ["O", 0.0156, 0.9002, 0.7662], ["O", 0.6807, 0.8687, 0.7621], ["O", 0.478, 0.7882, 0.9159], ["O", 0.7138, 0.6583, 0.8642], ["O", 0.439, 0.4691, 0.7079], ["O", 0.4694, 0.8848, 0.6779], ["O", 0.6715, 0.3818, 0.9603], ["O", 0.7065, 0.2397, 0.7496], ["Nb", 0.435, 0.9151, 0.8055], ["O", 0.3863, 0.1974, 0.9692], ["Si", 0.5025, 0.3341, 0.9509], ["N", 0.458, 0.0254, 0.7759], ["O", 0.9746, 0.4022, 0.7652], ["O", 0.334, 0.6845, 0.6199], ["O", 0.9169, 0.624, 0.9078], ["O", 0.7159, 0.4212, 0.85], ["Si", 0.0679, 0.7273, 0.6913], ["Nb", 0.5798, 0.4847, 0.8427], ["Nb", 0.159, 0.0971, 0.7592], ["O", 0.9862, 0.5308, 0.8633], ["O", 0.4636, 0.2454, 0.9227], ["O", 0.4359, 0.3886, 0.8646], ["O", 0.1406, 0.2653, 0.9643], ["N", 0.212, 0.143, 0.7951], ["N", 0.095, 0.5868, 0.6861], ["Nb", 0.5055, 0.1611, 0.7472], ["O", 0.1674, 0.5636, 0.8016], ["O", 0.1219, 0.0679, 0.65], ["O", 0.3228, 0.9429, 0.9111], ["O", 0.492, 0.9725, 0.6216], ["Si", 0.7669, 0.9735, 0.7373], ["Si", 0.4102, 0.4072, 0.7391], ["Si", 0.999, 0.3163, 0.6323], ["O", 0.9653, 0.9895, 0.9613], ["O", 0.8236, 0.1869, 0.9635], ["O", 0.2945, 0.3378, 0.6641], ["O", 0.8973, 0.4314, 0.8134]]}, "definitions": "The barrier for holes is the channel's valence edge less the insulator's, and that for electrons is the insulator's conduction edge less the channel's. By our own rule, the glass's valence edge passes over one filled level for every 20 anions, which in oxides usually puts it 0.2 to 0.7 eV under the highest, and with nitrogen can put it further. Its conduction edge passes over up to as many empty levels that are spread over fewer than ten atoms.", "run_times": ["r²SCAN and HSE06 on the channel's crystal (4 atoms): 11 s on 16 vCPUs (Intel Xeon).", "melt, quench and vibrations of the glass with PET-MAD, 6 runs (107 atoms): 1,673 to 2,183 s each on 4 vCPUs (AMD EPYC).", "r²SCAN relaxation of the glass in the DFT code, 6 runs (107 atoms): 275 to 1,195 s each on 16 vCPUs (Intel Xeon).", "levels of the glass in the DFT code, once with HSE06 and twice with dielectric-dependent PBE0, 6 runs (107 atoms): 284 to 1,560 s each on 16 vCPUs (Intel Xeon).", "melt and quench of the insulator on the channel with PET-MAD, 10 runs (290 atoms): 813 to 2,011 s each on 16 vCPUs (AMD EPYC, Intel Xeon).", "r²SCAN relaxation of the stack in the DFT code, 10 runs (380 atoms): 601 to 1,205 s each on 16 vCPUs (Intel Xeon)."]}